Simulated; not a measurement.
{"formula": "LaPdSbO6", "space_group": "P312", "property": "point defect", "of": {"defect": "Pr on La's site"}, "method": {"name": "DD-RSH-CAM supercell at one k-point, with the atoms held where r²SCAN left them after a search in PBEsol, and corrected for its size, with the 4f electrons of Pr held in the core, as many as Pr³⁺ has", "program": "VASP 6.6.1, with our DFT code for the band gap and the permittivities, and pydefect 0.10.1 for the correction", "known_error": "This sort of defect wasn't checked systematically, but donors' levels deeper than 0.1 eV were 0.4 eV from measured ones on average, and anion vacancies' 0.2 eV; any level at which the 4f shell of Pr gains or loses an electron is missing, and so is any charge that needs one."}, "notes": ["Charges from +2 to −2 were calculated, in a supercell of 72 atoms whose images lie 10.5 Å apart. There, at one mean-value k-point, away from Γ, VASP relaxed 16 defect structures with PBEsol, and then, with r²SCAN, the best at each charge that the defect held. A relaxation stops, often at its first step in the second functional, once it is predicted to gain under 4 meV more in the first or 8 meV in the second, and that gain is counted. One that runs out of steps may have up to 50 meV left. The size correction (after Kumagai and Oba) uses a static permittivity of 12.9 to 15.3 by axis.", "The 4f electrons of Pr are held in the core, so any band edge, level or trapping that they would bring is left out.", "An electron that might trap itself beside it wasn't sought. This Pr has no valence electron left to give once the defect's charge is 0, so at +2 the further holes are on the host's atoms. Only the nearest neighbours are listed, so longer bonds may be left out.", "The remaining notes are on the crystal's structure and ground state.", "In our tests on compounds of Rh, Ir, Pd, Pt or Au with oxygen or a halogen, the gap in r²SCAN was typically 30 to 50% narrower than HSE06's, which may itself be too wide."], "caution": "Some of these results are doubtful; see the notes after them.", "structure": {"cell": {"a": 5.232, "c": 5.237}, "sites": [["La", "1a", 0, 0, 0], ["Pd", "1d", "1/3", "2/3", 0.5], ["Sb", "1f", "2/3", "1/3", 0.5], ["O", "6l", 0.3673, 0.0014, 0.7107]], "relaxed_in": "r²SCAN", "starting_structure": "a calculated one, made by putting other elements into a structure from the Materials Project or the Crystallography Open Database and relaxing it with the learned potential PET-OMat"}, "values": {"host_band_gap_eV": 4.88, "stable_charges": null, "transition_levels": [{"charges": "+2/+1", "above_valence_band_eV": null, "below_conduction_band_eV": null}, {"charges": "+1/0", "above_valence_band_eV": null, "below_conduction_band_eV": null}]}, "ground_state": {"method": "r²SCAN", "program": "our DFT code", "energy_above_hull_meV_per_atom": 0, "magnetic_order": "none"}, "notes_on_the_results": {"notes": ["VASP then ran DD-RSH-CAM on four of the defect's structures and on the perfect cell, with the atoms held. Those are the states that were stable in r²SCAN or might become so, and the hybrid hasn't tested any other charge. The valence-band top is the perfect cell's highest level, moved by r²SCAN's step from its k-point to the true top, and the gap of 4.9 eV is DD-RSH-CAM's by our DFT code. These values leave out spin–orbit coupling, which narrows the ground state's gap by 0.05 eV. DD-RSH-CAM's share of exact exchange falls from 100% at short range to 20% at long range, which is the inverse of the crystal's electronic permittivity, and is half way between at 0.3 Å. Where a band edge is made of d levels whose shell isn't full, DD-RSH-CAM's gap can be far too wide: by 1 to 3 eV in the monoxides from MnO to NiO (Liu et al., 2020, J. Phys.: Condens. Matter 32, 015502). In our tests it is 0.7 eV too wide in TiO₂, whose shell is empty, and in LiCoO₂, whose cobalt has no moment, it is 6.5 eV where HSE06 gives 4.2.", "The study in r²SCAN has these doubts. A hole traps itself beside it by 0.39 eV, and in the perfect crystal by 0.40 eV, so the defect hardly binds it, and the energy and levels at a charge of +1 aren't counted. The hybrid ran only on its structures, so a level beside a charge of +1 isn't settled here either.", "As the Fermi level rises through the gap, the defect's charge seems to go from +2 to +1, then 0. (+2/+1) isn't settled, and came out 1.00 eV above the valence-band top and 3.88 eV below the conduction-band bottom. (+1/0) isn't settled, and came out 1.05 eV above the valence-band top and 3.83 eV below the conduction-band bottom. No negative state was found to be stable in the gap.", "Counting from the valence-band top, the study from r²SCAN's energies, in HSE06's gap of 3.6 eV, has (+1/0) at 0.39 eV. That puts (+1/0) 3.16 eV below HSE06's conduction-band bottom. That study's energy at a charge of +1 isn't plain r²SCAN's, whose self-interaction tends to spread a carrier. The trapped hole's energy is taken from its orbital, as calculated in the same structure without that carrier. Not all of that study's levels are settled.", "At a charge of 0, it has 6 O at 2.43 Å, where La had 6 O at 2.44 Å. At a charge of +1, with one unpaired electron and 72% of the atoms' spin on one O, it has 6 O at 2.37 to 2.54 Å, where La had 6 O at 2.44 Å. At a charge of +2, it has 6 O at 2.29 to 2.53 Å, where La had 6 O at 2.44 Å, and one O atom has moved 1.3 Å off its site, and two O have formed a bond of 1.47 Å.", "At a charge of +1, DD-RSH-CAM leaves a force of 2.6 eV/Å, net of any in the perfect cell, on an atom, so that state might gain up to some tenths of an eV by relaxing. With self-interaction taken out, the study in r²SCAN traps a hole 0.39 eV from the valence-band top, at a charge of +1. Methods can differ by half an eV or more on such a carrier, even on one structure."]}, "run_times": {"this_property": ["Our DFT code, r²SCAN DFPT permittivity and Born charges with their ground state (9 atoms, 5×5×5 k-mesh, further k-points of its own for the field's response): 7 s on 16 vCPUs (AMD EPYC).", "Our DFT code, RPA@r²SCAN dielectric matrix at one q-point with its ground state (9 atoms, 2×2×2 k-mesh, 1,114 empty bands, 150 eV screening cutoff): 14 s on 16 vCPUs (Intel Xeon).", "Our DFT code, DD-RSH-CAM single point (9 atoms, 81 k-points): 19 s on 16 vCPUs (Intel Xeon).", "Our DFT code, DD-RSH-CAM's screened stand-in single point with band energies (9 atoms, 81 k-points, bands at 7 k-points): 57 s on 16 vCPUs (Intel Xeon).", "Our DFT code, r²SCAN single point (9 atoms, 81 k-points): 6 s on 4 vCPUs (AMD EPYC).", "Our DFT code, HSE06 single point with band energies (9 atoms, 81 k-points, bands at 7 k-points): 1.8 min on 16 vCPUs (AMD EPYC).", "Our DFT code, r²SCAN single point with band energies (9 atoms, 6×6×6 k-mesh, bands at 4 k-points): 10 s on 4 vCPUs (AMD EPYC).", "Our DFT code, r²SCAN DFPT Γ-point phonons, permittivity and Born charges with their ground state (9 atoms, 5×5×5 k-mesh, further k-points of its own for the field's response): 99 s on 4 vCPUs (Intel Xeon Platinum 8259CL).", "pydefect, finite-size charge corrections, 19 runs: 2 to 4 s each on 4 vCPUs, summing to 45 s.", "Its runs, timed or not, include those on the perfect crystal, and the semilocal search for the defect's structures."]}}